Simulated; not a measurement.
{"formula": "RbHg3F9", "space_group": "P6/mmm", "property": "plasma frequency and Fermi velocity", "method": {"name": "r²SCAN", "program": "The DFT code and BoltzTraP2 26.3.1", "known_error": "In our tests on 28 metals, its plasma frequencies missed the measured ones by 13% in the median and were mostly too high, most of all in the magnets Fe and FeSn, at 1.7 and 2.6 times the measured."}, "notes": ["BoltzTraP2 interpolated the bands from 80 irreducible k-points. The sums over the Fermi surface are at 300 K, without spin–orbit coupling. The plasma frequency is Drude's, unscreened. All electrons are taken to have one mean free path λ, which isn't calculated. Correlations that make electrons heavier are left out."], "caution": "The crystal's structure or ground state is in some doubt; see the notes after the results.", "structure": {"cell": {"a": 8.181, "c": 4.285}, "sites": [["Rb", "1a", 0, 0, 0], ["Hg", "3g", 0.5, 0, 0.5], ["F", "3f", 0.5, 0, 0], ["F", "6m", 0.1936, 0.3872, 0.5]], "relaxed_in": "r²SCAN", "starting_structure": "a calculated one from the Alexandria database"}, "values": {"plasma_frequency_eV": 2.85, "rms_fermi_velocity_1e5_m_per_s": 4.43, "resistivity_times_mean_free_path_1e-16_ohm_m2": 27.4, "lowest_plasma_frequency_eV": 2.44, "highest_plasma_frequency_eV": 3.53, "resistivity_times_mean_free_path_along_best_axis_1e-16_ohm_m2": 19.1, "resistivity_times_mean_free_path_along_worst_axis_1e-16_ohm_m2": 35.0}, "ground_state": {"method": "r²SCAN", "program": "dft", "energy_above_hull_meV_per_atom": 62, "magnetic_order": "none"}, "notes_on_the_results": {"notes": ["The plasma frequency is 2.44 eV in the ab plane and 3.53 along c, with a root mean square of 2.85. On their own k-mesh, these sums have 0.30 states per eV and atom at the Fermi level.", "The resistivity times λ is 35.0 × 10⁻¹⁶ Ω m² in the ab plane and 19.1 along c, with a harmonic mean of 27.4.", "The remaining notes are on the crystal's structure and ground state.", "By the formula's charges, there are holes on its Hg or its anions, which r²SCAN may spread too far. So the real crystal may have moments or a gap, as most other salts with such holes do in our calculations."]}, "run_times": {"this_property": ["r²SCAN single point with band energies (13 atoms, 225 k-points, bands at 42 k-points): 27 s on 4 vCPUs (Intel Xeon).", "r²SCAN single point with band energies, 2 runs (13 atoms, 225 k-points): 8 s (bands at 80 k-points) and 25 s (bands at 320 k-points) on 16 vCPUs (Intel Xeon).", "BoltzTraP2, band interpolation and Boltzmann transport, 2 runs (13 atoms, 4 bands): 2 s (42 irreducible k-points) and 2 s (80 irreducible k-points) on 4 vCPUs (AMD EPYC).", "Together these used 11 vCPU-minutes."]}}